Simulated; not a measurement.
{"formula": "Ca3Ga3TaSi2O14", "space_group": "P321", "property": "the elastic constants, and the bulk, shear and Young's moduli", "method": {"name": "small strains, starting from the crystal as relaxed in vdW-DF-cx", "program": "VASP 6.6.1", "run_in": "vdW-DF-cx", "as_run": ["VASP strained the relaxed crystal, in vdW-DF-cx."], "in_general": "The cell is strained slightly along each independent direction, its atoms are relaxed, and the elastic constants are read from the stresses, in the ground state's own method and magnetic order. The moduli are Hill's means for a dense polycrystal at 0 K. They say how a perfect crystal gives at first, and nothing of when it yields or breaks. Our DFT code, VASP or ABINIT gives the forces and stresses, and our own scripts fit the constants to them. Outside our DFT code they also relax the atoms, and they correct VASP's stress for its cutoff."}, "notes": ["VASP strained the relaxed crystal, in vdW-DF-cx."], "structure": {"cell": {"a": 8.096, "c": 4.988}, "sites": [["Ca", "3e", 0.4244, 0, 0], ["Ga", "3f", 0.7468, 0, 0.5], ["Ta", "1a", 0, 0, 0], ["Si", "2d", "1/3", "2/3", 0.5515], ["O", "2d", "1/3", "2/3", 0.2289], ["O", "6g", 0.0812, 0.2255, 0.2364], ["O", "6g", 0.1544, 0.6789, 0.6942]], "relaxed_in": "vdW-DF-cx", "starting_structure": "a measured one from the Crystallography Open Database"}, "values": {"bulk_modulus_in_GPa": 108, "shear_modulus_in_GPa": 38, "Young's_modulus_in_GPa": 103}, "notes_on_the_results": {"notes": ["Elastic constants in GPa (atoms relaxed under strains of about 1%, x along a and y in the plane of a and b): C₁₁ = 152, C₁₂ = 75.9, C₁₃ = 77.2, C₃₃ = 219, C₄₄ = 30.8, C₁₄ = −0.3.", "A polycrystal, by Hill's mean: bulk modulus 108 GPa, shear modulus 38.3 GPa, Young's modulus 103 GPa, Poisson's ratio 0.34."]}, "run_times": {"this_calculation": ["The learned potential PET-OMat, finite-difference Hessian to precondition DFT's relaxation, 5 runs (23 atoms): 10 to 17 s each on 4 vCPUs (AMD EPYC), summing to 77 s.", "VASP, vdW-DF-cx relaxation in a fixed cell for the elastic constants, 5 runs (23 atoms, 72 k-points): from 2.5 min (2 steps) to 7.0 min (3 steps) on 32 vCPUs, summing to 24 min.", "Together these used 13 vCPU-hours."]}}